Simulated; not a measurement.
{"formula": "PbCO3", "space_group": "Pnma", "property": "phonon spectrum", "method": {"name": "harmonic phonons by finite displacements in r²SCAN", "program": "The DFT code for the forces and phonopy 4.13 for the interpolation, with our own scripts for the force constants and sums", "known_error": "In our tests of r²SCAN on insulators without moments, the highest optical frequency at Γ, without any longitudinal shift, was typically 1.3% from the measured one (91 crystals) and the entropy at 298 K 1.2% (62), with nine in ten within about 6 and 4%, but one soft polar mode was 30% too low."}, "notes": ["The force constants are from frozen waves at 8 distinct wavevectors, on a superlattice that is at least 10 Å across.", "The LO–TO splitting is from Born charges and ε∞ found by perturbation theory with r²SCAN.", "The optical frequencies at Γ are without the shift of the longitudinal modes.", "The sums over the modes are given whether or not the crystal survives to each temperature, and leave out anharmonicity and thermal expansion.", "An instability between the calculated wavevectors could be missed, as could a weak one to a uniform strain.", "The Debye temperature is that of a Debye spectrum with the same mean frequency, and can lie far from the usual one, which rests on the sound waves.", "The dispersion's lines are in the reciprocal axes of the conventional cell, and run from Γ up to the wave that doubles the primitive cell. A point with * is interpolated, which is least sure for the lowest branches, and can make a real mode imaginary. At ζ = 0 the longitudinal modes have their shift for that direction.", "Wavevectors q are in the reciprocal axes of the conventional cell.", "The vibrations are calculated without spin–orbit coupling, which can shift them with such heavy atoms.", "The remaining notes are on the crystal's structure and ground state.", "The gap in r²SCAN is typically 20 to 30% too narrow, by our tests.", "With spin–orbit coupling a gap in r²SCAN is usually too narrow, so it needn't be nearer the real one than the gap without."], "values": {"has_imaginary_modes": false, "highest_frequency_cm-1": 1508, "optical_frequencies_at_gamma_cm-1": [21, 57, 57, 57, 59, 64, 67, 69, 81, 91, 94, 101, 105, 109, 115, 118, 127, 139, 143, 149, 151, 155, 158, 161, 175, 182, 182, 202, 215, 229, 237, 244, 249, 667, 673, 675, 675, 678, 681, 695, 699, 837, 837, 869, 870, 1068, 1069, 1071, 1072, 1372, 1388, 1389, 1398, 1404, 1405, 1413, 1494], "highest_longitudinal_frequency_at_gamma_cm-1": 1508, "frequencies_at_zone_boundary_cm-1": {"q = (0, 0, 1/2)": [32, 32, 36, 36, 52, 52, 64, 64, 76, 76, 77, 77, 91, 91, 107, 107, 112, 112, 131, 131, 144, 144, 149, 149, 164, 164, 168, 168, 197, 197, 219, 219, 246, 246, 250, 250, 671, 671, 680, 680, 685, 685, 689, 689, 837, 837, 869, 869, 1070, 1070, 1071, 1071, 1380, 1380, 1393, 1393, 1409, 1409, 1497, 1497], "q = (1/2, 0, 0)": [34, 34, 46, 46, 46, 46, 51, 51, 79, 79, 85, 85, 94, 94, 97, 97, 100, 100, 137, 137, 141, 141, 165, 165, 170, 170, 188, 188, 193, 193, 198, 198, 238, 238, 244, 244, 673, 673, 676, 676, 678, 678, 695, 695, 855, 855, 856, 856, 1070, 1070, 1071, 1071, 1387, 1387, 1399, 1399, 1402, 1402, 1438, 1438], "q = (0, 1/2, 1/2)": [40, 40, 52, 52, 56, 56, 66, 66, 69, 69, 78, 78, 103, 103, 117, 117, 121, 121, 125, 125, 141, 141, 158, 158, 169, 169, 182, 182, 188, 188, 201, 201, 241, 241, 250, 250, 678, 678, 678, 678, 691, 691, 694, 694, 836, 836, 869, 869, 1066, 1066, 1069, 1069, 1377, 1377, 1395, 1395, 1401, 1401, 1496, 1496], "q = (1/2, 1/2, 0)": [43, 43, 43, 43, 65, 65, 65, 65, 86, 86, 86, 86, 116, 116, 116, 116, 134, 134, 134, 134, 148, 148, 148, 148, 175, 175, 175, 175, 192, 192, 192, 192, 239, 239, 239, 239, 680, 680, 680, 680, 691, 691, 691, 691, 855, 855, 855, 855, 1068, 1068, 1068, 1068, 1399, 1399, 1399, 1399, 1428, 1428, 1428, 1428], "q = (1/2, 0, 1/2)": [43, 43, 45, 45, 46, 46, 47, 47, 79, 79, 86, 86, 91, 91, 92, 92, 112, 112, 120, 120, 153, 153, 159, 159, 171, 171, 191, 191, 192, 192, 195, 195, 240, 240, 244, 244, 675, 675, 676, 676, 687, 687, 689, 689, 855, 855, 856, 856, 1070, 1070, 1070, 1070, 1391, 1391, 1397, 1397, 1420, 1420, 1426, 1426], "q = (1/2, 1/2, 1/2)": [47, 47, 47, 47, 50, 50, 50, 50, 92, 92, 92, 92, 95, 95, 95, 95, 141, 141, 141, 141, 147, 147, 147, 147, 179, 179, 179, 179, 194, 194, 194, 194, 238, 238, 238, 238, 680, 680, 680, 680, 690, 690, 690, 690, 855, 855, 855, 855, 1068, 1068, 1068, 1068, 1397, 1397, 1397, 1397, 1432, 1432, 1432, 1432], "q = (0, 1/2, 0)": [48, 48, 52, 52, 60, 60, 64, 64, 73, 73, 101, 101, 108, 108, 117, 117, 128, 128, 131, 131, 136, 136, 160, 160, 167, 167, 167, 167, 194, 194, 196, 196, 243, 243, 247, 247, 679, 679, 685, 685, 688, 688, 689, 689, 836, 836, 869, 869, 1066, 1066, 1069, 1069, 1384, 1384, 1387, 1387, 1424, 1424, 1476, 1476]}, "dispersion_cm-1": {"(ζ, 0, 0)": {"ζ = 0": [0, 0, 0, 21, 57, 57, 57, 59, 64, 67, 69, 81, 91, 101, 105, 109, 115, 118, 127, 139, 143, 149, 151, 155, 158, 161, 175, 182, 182, 202, 215, 229, 229, 237, 248, 249, 667, 673, 675, 675, 678, 681, 695, 699, 837, 843, 869, 870, 1068, 1071, 1071, 1072, 1372, 1388, 1389, 1398, 1404, 1405, 1413, 1494], "ζ = 1/4*": [22, 26, 27, 42, 49, 52, 54, 56, 63, 77, 78, 82, 88, 92, 102, 104, 111, 113, 138, 138, 141, 142, 160, 162, 163, 168, 174, 182, 185, 199, 206, 221, 233, 238, 247, 247, 669, 674, 676, 676, 677, 680, 694, 697, 843, 847, 865, 866, 1069, 1070, 1071, 1072, 1376, 1393, 1394, 1398, 1404, 1406, 1410, 1476], "ζ = 1/2": [34, 34, 46, 46, 46, 46, 51, 51, 79, 79, 85, 85, 94, 94, 97, 97, 100, 100, 137, 137, 141, 141, 165, 165, 170, 170, 188, 188, 193, 193, 198, 198, 238, 238, 244, 244, 673, 673, 676, 676, 678, 678, 695, 695, 855, 855, 856, 856, 1070, 1070, 1071, 1071, 1387, 1387, 1399, 1399, 1402, 1402, 1438, 1438]}, "(0, ζ, 0)": {"ζ = 0": [0, 0, 0, 21, 57, 57, 57, 59, 64, 67, 69, 81, 94, 101, 105, 109, 115, 118, 123, 139, 143, 149, 151, 155, 158, 161, 175, 182, 182, 202, 215, 229, 237, 244, 249, 250, 667, 673, 675, 675, 681, 683, 695, 699, 837, 837, 869, 870, 1068, 1069, 1071, 1072, 1372, 1388, 1389, 1398, 1404, 1405, 1494, 1508], "ζ = 1/4*": [26, 32, 47, 49, 59, 61, 61, 61, 65, 74, 86, 95, 96, 101, 102, 111, 123, 126, 132, 136, 139, 152, 160, 162, 165, 166, 168, 173, 181, 197, 208, 212, 236, 241, 247, 250, 675, 676, 679, 680, 683, 684, 693, 693, 837, 837, 869, 869, 1066, 1069, 1069, 1071, 1377, 1388, 1388, 1390, 1406, 1435, 1466, 1501], "ζ = 1/2": [48, 48, 52, 52, 60, 60, 64, 64, 73, 73, 101, 101, 108, 108, 117, 117, 128, 128, 131, 131, 136, 136, 160, 160, 167, 167, 167, 167, 194, 194, 196, 196, 243, 243, 247, 247, 679, 679, 685, 685, 688, 688, 689, 689, 836, 836, 869, 869, 1066, 1066, 1069, 1069, 1384, 1384, 1387, 1387, 1424, 1424, 1476, 1476]}, "(0, 0, ζ)": {"ζ = 0": [0, 0, 0, 21, 57, 57, 57, 59, 64, 67, 69, 81, 91, 94, 101, 109, 115, 118, 127, 139, 143, 144, 151, 155, 158, 161, 175, 182, 182, 202, 215, 229, 237, 244, 247, 258, 667, 673, 675, 678, 680, 681, 695, 699, 837, 837, 869, 870, 1068, 1069, 1071, 1072, 1372, 1388, 1389, 1398, 1404, 1413, 1494, 1501], "ζ = 1/4*": [18, 20, 28, 39, 48, 55, 55, 64, 65, 75, 76, 85, 92, 97, 103, 107, 107, 113, 126, 136, 143, 148, 150, 155, 158, 161, 171, 176, 187, 209, 209, 227, 240, 246, 248, 255, 669, 674, 677, 679, 681, 683, 692, 696, 837, 837, 869, 870, 1069, 1070, 1071, 1072, 1374, 1386, 1390, 1396, 1405, 1412, 1495, 1500], "ζ = 1/2": [32, 32, 36, 36, 52, 52, 64, 64, 76, 76, 77, 77, 91, 91, 107, 107, 112, 112, 131, 131, 144, 144, 149, 149, 164, 164, 168, 168, 197, 197, 219, 219, 246, 246, 250, 250, 671, 671, 680, 680, 685, 685, 689, 689, 837, 837, 869, 869, 1070, 1070, 1071, 1071, 1380, 1380, 1393, 1393, 1409, 1409, 1497, 1497]}}, "density_of_states": {"bin_width_cm-1": 100, "percent_of_modes": [22, 29, 9, 0, 0, 0, 13, 0, 7, 0, 7, 0, 0, 6, 7, 0]}, "mean_frequency_cm-1": 486, "mean_frequency_by_element_cm-1": {"Pb": 68, "C": 980, "O": 461}, "debye_temperature_of_the_mean_frequency_K": 932, "widest_gap_cm-1": 409, "branch_groups": [{"branches": 36, "range_cm-1": [0, 258], "kinetic_energy_percent": {"O": 60, "Pb": 33}}, {"branches": 8, "range_cm-1": [667, 699], "kinetic_energy_percent": {"O": 92}}, {"branches": 4, "range_cm-1": [836, 870], "kinetic_energy_percent": {"C": 79, "O": 21}}, {"branches": 4, "range_cm-1": [1066, 1072], "kinetic_energy_percent": {"O": 100}}, {"branches": 8, "range_cm-1": [1372, 1508], "kinetic_energy_percent": {"C": 73, "O": 27}}], "zero_point_energy_meV_per_atom": 90.4, "vibrational_free_energy_meV_per_atom": {"50 K": 90, "100 K": 86, "200 K": 71, "298 K": 48, "600 K": -53, "1000 K": -237}, "vibrational_entropy_J_per_K_mol_atoms": {"50 K": 4.0, "100 K": 10.1, "200 K": 18.9, "298 K": 25.2, "600 K": 38.4, "1000 K": 49.8}, "isochoric_heat_capacity_J_per_K_mol_atoms": {"50 K": 6.3, "100 K": 11.0, "200 K": 14.5, "298 K": 16.7, "600 K": 21.0, "1000 K": 23.2}, "isochoric_specific_heat_at_298_K_J_per_g_K": 0.313, "mean_on_site_force_constant_N_per_m": {"Pb": 77, "C": 847, "O": 355}, "rms_displacement_along_one_axis_at_298_K_Å": {"Pb": 0.116, "C": 0.105, "O": 0.136}, "rms_displacement_along_one_axis_at_0_K_Å": {"Pb": 0.038, "C": 0.056, "O": 0.071}, "rms_displacement_by_axis_at_298_K_Å": {"Pb": {"a": 0.115, "b": 0.122, "c": 0.11}, "C": {"a": 0.101, "b": 0.103, "c": 0.111}, "O": {"a": 0.146, "b": 0.128, "c": 0.132}}}, "measured": ["The measured heat capacity is 17.48 J/(K·mol of atoms), at 298 K (quoted by the CRC Handbook of Chemistry and Physics, 2000).", "The measured standard entropy is 26.2 J/(K·mol of atoms), at 298 K (quoted by the CRC Handbook of Chemistry and Physics, 2000).", "The measured highest Raman-active phonon that isn't an LO mode is 1477 cm⁻¹, at 298 K, by Raman spectroscopy, on a single crystal (Martens et al., American Mineralogist, 2004).", "A measured heat capacity is at constant pressure, and so tends to lie above one at constant volume. It also includes any share of the spins and of the conduction electrons.", "A measured entropy includes any share of the spins and of the conduction electrons, and what expansion adds, which a value at a fixed volume leaves out.", "A measured frequency includes anharmonicity, which a harmonic one leaves out, and a mode that the measurement doesn't see can lie higher.", "Measured: heat capacity 87.4 J/(mol K), or 17.5 J/(K·mol of atoms) (orthorhombic, 298 K).", "Measured: heat capacity 87.4 J/(mol K) (orthorhombic, 298 K).", "Measured: heat capacity 88.5 J/(mol K) (cerussite, 289 to 320 K).", "Measured: standard entropy 131 J/(mol K) (orthorhombic, 298 K).", "Measured: standard entropy 131 J/(mol K), or 26.2 J/(K·mol of atoms) (orthorhombic, 298 K)."], "structure": {"cell": {"a": 6.094, "b": 5.189, "c": 8.529}, "sites": [["Pb", "4c", 0.2459, 0.25, 0.0831], ["C", "4c", 0.0886, 0.25, 0.7397], ["O", "4c", 0.097, 0.25, 0.5888], ["O", "8d", 0.0906, 0.0351, 0.8155]], "relaxed_in": "r²SCAN", "starting_structure": "a calculated one from the Materials Project"}, "ground_state": {"method": "r²SCAN", "program": "dft", "energy_above_hull_meV_per_atom": 0, "magnetic_order": "none"}, "notes_on_the_results": {"notes": ["The zone's boundary is listed only where a wave doubles the cell. The softest mode there has 92% of its kinetic energy on Pb, and moves the atoms mostly along b. Pb moves furthest.", "The remaining notes are on the crystal's structure and ground state.", "The crystal's relaxation began in space group P2_1/c with 20 atoms in the primitive cell, and ended within 0.03 Å of the higher symmetry of space group Pnma."]}, "run_times": {"this_property": ["r²SCAN single point (20 atoms, 64 k-points): 15 s on 4 vCPUs (AMD EPYC).", "r²SCAN single point, 77 runs: from 7 s (20 atoms, 64 k-points) to 23 s (40 atoms, 32 k-points) on 16 vCPUs, summing to 20 min.", "r²SCAN DFPT permittivity and Born charges with their ground state (20 atoms, 36 k-points, further k-points of its own for the field's response): 16 s on 16 vCPUs (Intel Xeon).", "phonopy, phonon spectrum and thermal properties from given force constants (20 atoms): 7 s on 4 vCPUs (Intel Xeon).", "phonopy, phonon density of states from given force constants (20 atoms): 2 s on 4 vCPUs (Intel Xeon).", "phonopy, phonon dispersion from given force constants (20 atoms): 1 s on 4 vCPUs (Intel Xeon).", "Together these used 5.5 vCPU-hours."]}}